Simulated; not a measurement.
{"formula": "CoNiIrGa", "space_group": "F-43m", "property": "Bader charges", "method": {"name": "r²SCAN, with Bader's analysis of the density", "program": "our DFT code", "known_error": "In our tests on over 100 crystals, our DFT code's and VASP's mean charges of an element differed by 0.01 e in the median, and by about 0.3 e at most, in perchlorates, where our DFT code's match a calculation with all the electrons."}, "notes": ["A Bader charge is not an oxidation state: in a salt it's usually smaller, and in an alloy it also counts how the atoms share the space.", "Our own script averages the atoms' charges, and gives any maximum of the density on a bond between two like atoms of a non-metal or metalloid to those atoms.", "Electrons between the atoms, as in an electride, count as an atom's unless the density has a maximum there.", "The values leave out spin–orbit coupling.", "The remaining notes are on the crystal's structure and ground state.", "r²SCAN puts the magnetic metals Cr, Fe and Co too low in energy beside many of their compounds, so one that has been made can seem unstable, most of all where that element is among its competing phases.", "r²SCAN can give a metal moments that are too large, or that the real one lacks, and can choose the wrong order."], "values": {"mean_charges_e": {"Co": 0.23, "Ni": 0.2, "Ir": -1.03, "Ga": 0.6}, "mean_basin_volumes_Å3": {"Co": 10.9, "Ni": 10.3, "Ir": 18.2, "Ga": 10.5}}, "structure": {"cell": {"a": 5.845}, "sites": [["Co", "4a", 0, 0, 0], ["Ni", "4c", 0.25, 0.25, 0.25], ["Ir", "4b", 0.5, 0.5, 0.5], ["Ga", "4d", 0.75, 0.75, 0.75]], "relaxed_in": "r²SCAN", "starting_structure": "a calculated one from the Open Quantum Materials Database"}, "ground_state": {"method": "r²SCAN", "program": "our DFT code", "energy_above_hull_meV_per_atom": 70, "magnetic_order": "ferromagnetic"}, "run_times": {"this_property": ["Our DFT code, r²SCAN single point with Bader charges (4 atoms, 16×16×16 k-mesh, spin-polarised): 87 s on 4 vCPUs (Intel Xeon)."]}}